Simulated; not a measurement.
{"formula": "VRh", "space_group": "Cmmm", "property": "plasma frequency and Fermi velocity", "method": {"name": "r²SCAN", "program": "The DFT code and BoltzTraP2 26.3.1", "known_error": "In our tests on 28 metals, its plasma frequencies missed the measured ones by 13% in the median and were mostly too high, most of all in the magnets Fe and FeSn, at 1.7 and 2.6 times the measured."}, "notes": ["BoltzTraP2 interpolated the bands from 595 irreducible k-points. The sums over the Fermi surface are at 300 K, without spin–orbit coupling. The plasma frequency is Drude's, unscreened. All electrons are taken to have one mean free path λ, which isn't calculated. Correlations that make electrons heavier are left out.", "These are the figures of the magnetic order that is given, and can change much with that order."], "caution": "The crystal's structure or ground state is in some doubt; see the notes after the results.", "structure": {"cell": {"a": 5.744, "b": 6.7, "c": 2.793}, "sites": [["V", "4g", 0.2054, 0, 0], ["Rh", "4j", 0, 0.2836, 0.5]], "relaxed_in": "r²SCAN", "starting_structure": "a calculated one from the Materials Project"}, "values": {"plasma_frequency_eV": 3.53, "rms_fermi_velocity_1e5_m_per_s": 3.8, "resistivity_times_mean_free_path_1e-16_ohm_m2": 16.5, "lowest_plasma_frequency_eV": 2.99, "highest_plasma_frequency_eV": 4.36, "resistivity_times_mean_free_path_along_best_axis_1e-16_ohm_m2": 11.2, "resistivity_times_mean_free_path_along_worst_axis_1e-16_ohm_m2": 22.3}, "ground_state": {"method": "r²SCAN", "program": "dft", "energy_above_hull_meV_per_atom": 0, "magnetic_order": "antiferromagnetic", "kind_of_order_is_decided_in_this_method": false}, "notes_on_the_results": {"notes": ["The plasma frequency is 4.36 eV along c, 3.07 along a and 2.99 along b, with a root mean square of 3.53.", "The resistivity times λ is 11.2 × 10⁻¹⁶ Ω m² along c, 21.1 along a and 22.3 along b, with a harmonic mean of 16.5.", "The remaining notes are on the crystal's structure and ground state.", "The magnetic order is undecided, since the lowest states are too close to rank with confidence. DFT often gives a metal weak moments that the real one lacks, so this one's may not be real."]}, "run_times": {"this_property": ["r²SCAN single point with band energies, 3 runs (4 atoms, 4,000 k-points, spin-polarised): from 53 s (bands at 320 k-points) to 2.2 min (bands at 226 k-points) on 16 vCPUs (AMD EPYC), summing to 4.6 min.", "BoltzTraP2, band interpolation and Boltzmann transport, 2 runs (4 atoms, 14 bands): 12 s (595 irreducible k-points) and 13 s (226 irreducible k-points) on 4 vCPUs (AMD EPYC).", "Together these used 75 vCPU-minutes."]}}